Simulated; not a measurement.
{"formula": "ErBi2O4Cl", "space_group": "P4/mmm", "property": "electronic permittivity and Born charges", "method": {"name": "HSE06 perturbation theory, with the ions held, on the structure from r²SCAN", "program": "our DFT code", "known_error": "In our tests of HSE06 on 19 crystals without moments, the electronic permittivity was typically 2% from the measured one, and at worst 35% too low, but no tested crystal had 4f in the core."}, "notes": ["The indices and the reflectance, at normal incidence, hold well below the gap and above the vibrations, and the polarisability is by Clausius and Mossotti's relation. A single permittivity is a mean over directions, and the single index and the reflectance follow from the mean electronic permittivity. The principal indices are listed lowest first, and the birefringence is their spread.", "Tensors have x along a and y in the plane of a and b, and a Born tensor is that of the atom at its site's listed position, with a row for each direction of the field.", "The structure's stability wasn't tested in HSE06.", "The values leave out spin–orbit coupling.", "The remaining notes are on the crystal's structure and ground state.", "Er is calculated as trivalent, with its 4f electrons held in the core, so their moment and levels are left out. Its PAW file is pslibrary's, regenerated with an added f projector that was set by agreement with VASP.", "The gap in r²SCAN is typically 20 to 30% too narrow, by our tests.", "With spin–orbit coupling a gap in r²SCAN is usually too narrow, so it needn't be nearer the real one than the gap without.", "The ground state's values with spin–orbit coupling are our DFT code's without it, plus the changes that VASP finds in r²SCAN, since our DFT code can't add it with our PAW files that hold 4f electrons in the core."], "caution": "The crystal's structure or ground state is in some doubt; see the notes after the results.", "values": {"electronic_permittivity": 4.84, "refractive_index": 2.2, "principal_refractive_indices": [2.107, 2.246, 2.246], "birefringence": 0.139, "reflectance_below_the_gap": 0.141, "electronic_polarisability_Å3_per_formula_unit": 17.7, "electronic_permittivity_tensor": [[5.04, 0, 0], [0, 5.04, 0], [0, 0, 4.44]], "born_charges_e": [{"site": "Er", "mean": 4.08, "tensor": [[3.66, 0, 0], [0, 3.66, 0], [0, 0, 4.92]]}, {"site": "Bi", "mean": 4.21, "tensor": [[4.95, 0, 0], [0, 4.95, 0], [0, 0, 2.73]]}, {"site": "O", "mean": -2.67, "tensor": [[-3.73, 0, 0], [0, -2.13, 0], [0, 0, -2.15]]}, {"site": "Cl", "mean": -1.83, "tensor": [[-1.84, 0, 0], [0, -1.84, 0], [0, 0, -1.81]]}]}, "structure": {"cell": {"a": 3.84, "c": 8.956}, "sites": [["Er", "1a", 0, 0, 0], ["Bi", "2h", 0.5, 0.5, 0.2761], ["O", "4i", 0, 0.5, 0.1513], ["Cl", "1b", 0, 0, 0.5]], "relaxed_in": "r²SCAN", "starting_structure": "a measured one from the Crystallography Open Database"}, "ground_state": {"method": "r²SCAN", "program": "our DFT code", "energy_above_hull_meV_per_atom": 0, "magnetic_order_without_4f_moments": "none"}, "notes_on_the_results": {"notes": ["The remaining notes are on the crystal's structure and ground state.", "The ground state's band edges weren't searched for again with spin–orbit coupling, so its gap with that may be too wide."]}, "run_times": {"this_property": ["Our DFT code, HSE06 single point (8 atoms, 32 k-points): 23 s on 16 vCPUs (AMD EPYC).", "Our DFT code, HSE06 DFPT permittivity and Born charges with their ground state (8 atoms, 32 k-points, 256-point k-mesh for the field's response in a reduced basis, 400-point k-mesh for the sum of the electric susceptibility, 18-point k-mesh for the exact exchange in that response): 6.4 min on 32 vCPUs (AMD EPYC).", "Together these used 3.5 vCPU-hours."]}}